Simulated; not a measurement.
{"formula": "Ni(C4H4N2)2(HF2)(PF6)", "space_group": "C2/c", "property": "a calculation that gave no result", "of": {"calculation": "magnetocrystalline anisotropy", "settings": {"functional": "r2SCAN", "self-consistent": false}}, "method": {"name": "magnetocrystalline anisotropy, for the crystal as relaxed in r²SCAN+rVV10", "program": "dft"}, "notes": ["The remaining notes are on the crystal's structure and ground state.", "Without a U, the gap in r²SCAN+rVV10 of a compound with moments on an open d shell can be several times too narrow.", "r²SCAN+rVV10 can choose the wrong magnetic order, or give one to a crystal that really has none."], "caution": "The crystal's structure or ground state is in some doubt; see the notes after the results.", "structure": {"cell": {"a": 9.93, "b": 9.668, "c": 12.109, "beta": 100.53}, "sites": [["Ni", "4a", 0, 0, 0], ["C", "8f", 0.1638, 0.2528, 0.0723], ["C", "8f", 0.1869, 0.1947, 0.4039], ["C", "8f", 0.2108, 0.2079, 0.5944], ["C", "8f", 0.2349, 0.1481, 0.9247], ["P", "4e", 0, 0.5523, 0.25], ["N", "8f", 0.1474, 0.1519, 0.498], ["N", "8f", 0.1485, 0.1505, 0.9971], ["H", "4e", 0, -0.0026, 0.25], ["H", "8f", 0.0941, 0.2571, 0.1311], ["H", "8f", 0.1367, 0.1508, 0.3251], ["H", "8f", 0.1788, 0.1744, 0.6705], ["H", "8f", 0.225, 0.0661, 0.8629], ["F", "4e", 0, 0.3834, 0.25], ["F", "4e", 0, 0.7197, 0.25], ["F", "8f", 0.0085, 0.4489, 0.8842], ["F", "8f", 0.0465, 0.0052, 0.1716], ["F", "8f", 0.1656, 0.4486, 0.7679]], "relaxed_in": "r²SCAN+rVV10", "starting_structure": "a measured one from the Crystallography Open Database"}, "ground_state": {"method": "r²SCAN+rVV10", "program": "dft", "energy_above_hull_meV_per_atom": 179, "magnetic_order": "antiferromagnetic"}, "notes_on_the_results": {"notes": ["The anisotropy is not settled, since the spins' response to spin–orbit coupling comes out unstable. An unstable response may be the method's fault, or the calculated collinear order may be no minimum.", "The remaining notes are on the crystal's structure and ground state.", "Its volume ends 7% smaller than in the measured structure from which it began."]}, "run_times": {"this_calculation": ["r²SCAN single point with force-theorem magnetic anisotropy, stopped by an error, 2 runs (124 atoms, 12 k-points, spin-polarised): 6.7 to 7.4 min each on 16 vCPUs (AMD EPYC).", "r²SCAN single point with force-theorem magnetic anisotropy, stopped by an error (124 atoms, 12 k-points, spin-polarised): 6.1 min on 32 vCPUs (AMD EPYC).", "Together these used 7.0 vCPU-hours."]}}